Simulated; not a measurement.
{"formula": "TiN", "space_group": "Fm-3m", "property": "sound speeds, the Debye temperature, and rough estimates of the thermal conductivity", "method": {"name": "Christoffel's equation for sound, starting from the crystal as relaxed in PBE+D3", "program": "dft", "run_in": "PBE+D3", "by_quantity": ["Debye temperature, longitudinal speed of sound, transverse speed of sound: PBE+D3, from the elastic constants"], "in_general": "The elastic constants, from strained cells in the ground state's own method, give the speeds and the Debye temperature. Cahill's model gives the conductivity of a glass, and Slack's formula a rough one for the crystal, with no scattering calculated and the anharmonicity guessed from Poisson's ratio. In our test on 51 measured crystals, with r²SCAN's elastic constants, Slack's was typically off by a factor of 2.6, either way. The ground state's own program gives the stresses. Our own scripts fit the elastic constants to them, and apply the published formulas."}, "values": {"longitudinal_sound_speed_of_a_polycrystal_in_km/s": 10.13, "shear_sound_speed_of_a_polycrystal_in_km/s": 6.05, "Debye_mean_of_the_sound_speeds_in_km/s": 6.66, "highest_sound_speed_in_any_direction_in_km/s": 10.83, "lowest_sound_speed_in_any_direction_in_km/s": 5.53, "acoustic_impedance_of_a_polycrystal_in_MRayl": 56.0, "Debye_temperature_from_the_elastic_constants_in_K": 943, "least_lattice_thermal_conductivity_at_300_K_by_Cahill's_model_in_W/(m_K)": 1.72, "lattice_thermal_conductivity_at_300_K_by_Slack's_formula_in_W/(m_K)": null}, "structure": {"cell": {"a": 4.206}, "sites": [["Ti", "4a", 0, 0, 0], ["N", "4b", 0.5, 0.5, 0.5]], "relaxed_in": "PBE+D3", "starting_structure": "a measured one from the Crystallography Open Database"}, "notes_on_the_results": {"notes": ["Sound, from the elastic constants by the DFT code's PBE+D3: in a polycrystal 10.13 km/s lengthwise and 6.05 in shear, from a bulk modulus of 298 GPa, a shear modulus of 202 GPa and a density of 5.53 g/cm³. Its acoustic impedance is 56.0 MRayl.", "The three waves' speeds in km/s are 10.83, 5.53 and 5.53 along a. Over all directions they range from 5.53 to 10.83.", "Debye temperature: 943 K, from a mean speed of 6.66 km/s, which is over the single crystal's directions and weights the slowest waves most.", "Cahill's model gives 1.72 W/(m K) at 300 K for the conductivity that its lattice would have as a glass, which is roughly the least that it could have.", "In PBE+D3 it is a metal, whose electrons carry and scatter heat, so Slack's estimate is left out."]}, "run_times": {"this_calculation": ["PBE+D3 relaxation in a fixed cell for the elastic constants, 2 runs (2 atoms, 27×27×27 k-mesh, 1 step): 4 to 9 s each on 16 vCPUs (Intel Xeon)."]}}